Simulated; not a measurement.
{"formula": "Ag2Al2Te3Se", "space_group": "C2", "property": "relaxed structure and formation energy", "method": {"name": "r²SCAN+rVV10", "program": "dft", "known_error": "On compounds with a large volume per atom in our tests, it missed measured formation enthalpies by 0.06 eV per atom and volumes by 1.7% on average. Its competing phases and elements may have used any of our builds. Put on one zero, their energies agreed within 0.13 meV per atom in nine of ten, but about one magnetic run in fifty ended in another state."}, "notes": ["A learned potential took the relaxation's first steps, and DFT finished it. No distortion of lower symmetry was looked for, except any that an order of spins or orbitals brings, so the crystal may be unstable against one.", "The values with spin–orbit coupling rest on a further run, with no atom moved. All the others leave it out.", "The hull is built from a list of measured and predicted phases of these elements, in the same method. Most of those were relaxed by a learned potential and then loosely by DFT, which in a few left the potential's cell as it was.", "In our tests the cohesive energies of 22 transition metals missed by 0.4 eV per atom on average, and a compound carries its elements' errors in proportion.", "A label such as Te1 counts that element's sites, in the structure's order.", "The formation energy is relative to fcc Ag, fcc Al, trigonal Te and trigonal Se.", "Our list of phases has no other structure of this formula, so none was compared.", "r²SCAN+rVV10 puts Cu's and Ag's filled d levels too high, so such a compound's gap is typically 0.6 to 1.1 eV too narrow, and can close.", "With spin–orbit coupling a gap in r²SCAN+rVV10 is usually too narrow, so it needn't be nearer the real one than the gap without."], "values": {"formation_energy_eV_per_atom": -0.467, "energy_above_hull_meV_per_atom": 15, "cohesive_energy_eV_per_atom": 3.47, "band_gap_eV": 1.63, "gap_is_direct": true, "least_direct_gap_eV": 1.63, "density_g_per_cm3": 5.3, "volume_Å3_per_atom": 28.66, "magnetic_order": "none", "formation_energy_with_spin_orbit_eV_per_atom": -0.459, "band_gap_with_spin_orbit_eV": 1.5, "least_direct_gap_with_spin_orbit_eV": 1.5, "dimensions_of_bonding": 3, "is_polar": true, "nearest_neighbours_Å": {"Al–Se": 2.41, "Al–Te": 2.61, "Ag–Se": 2.67}, "neighbours": {"Ag": "1 Se at 2.67 Å and 3 Te (2 at 2.77 and 1 at 2.79 Å) [AgSeTe₃ tetrahedron, angles 102 to 119°]", "Al": "1 Se at 2.41 Å and 3 Te (1 at 2.61 and 2 at 2.62 Å) [AlSeTe₃ tetrahedron]", "Te1": "2 Al at 2.62 Å and 2 Ag at 2.79 Å", "Te2": "2 Al at 2.61 and 2.62 Å and 2 Ag at 2.77 Å", "Se": "2 Al at 2.41 Å (115° apart) and 2 Ag at 2.67 Å"}, "lowest_mixture_of_other_formulas": [{"formula": "AgAlTe2", "space_group": "I-42d", "share_of_atoms": 0.667, "formation_energy_eV_per_atom": -0.398, "structure_is_from": "the Materials Project"}, {"formula": "Al2Se3", "space_group": "Pnma", "share_of_atoms": 0.208, "formation_energy_eV_per_atom": -0.996, "structure_is_by_analogy": true}, {"formula": "Ag2Te", "space_group": "P2_1/c", "share_of_atoms": 0.125, "formation_energy_eV_per_atom": -0.081, "structure_is_from": "the Materials Project"}], "energy_above_that_mixture_meV_per_atom": 15}, "structure": {"cell": {"a": 13.175, "b": 6.289, "c": 6.218, "beta": 117.11}, "sites": [["Ag", "4c", 0.1188, 0, 0.8582], ["Al", "4c", 0.1205, 0.4774, 0.3822], ["Te", "2a", 0, 0.7102, 0], ["Te", "4c", 0.25, 0.7346, 0.7307], ["Se", "2b", 0, 0.27, 0.5]], "relaxed_in": "r²SCAN+rVV10", "before_relaxation": {"source": "a calculated one from the Open Quantum Materials Database", "space_group": "C2", "cell": {"a": 13.275, "b": 6.362, "c": 6.32, "beta": 117.62}, "sites": [["Ag", "4c", 0.1208, 0, 0.863], ["Al", "4c", 0.1196, 0.4788, 0.3829], ["Te", "2a", 0, 0.7121, 0], ["Te", "4c", 0.2499, 0.7383, 0.7291], ["Se", "2b", 0, 0.2683, 0.5]]}}, "notes_on_the_results": {"notes": ["Through its 3 Te and 1 Se, Ag shares corners with 4 Ag (Ag–Se/Te–Ag 99 to 105°) and 8 Al. Through its 3 Te and 1 Se, Al shares corners with 8 Ag and 4 Al (Al–Se/Te–Al 112 to 115°).", "The Al₂Se₃ in the mixture lies 5 meV per atom below a measured form, which is in space group Cc (COD 2310488).", "No moments survive from a start with parallel spins.", "The band gap is direct, at Γ."]}, "run_times": {"relaxation_and_ground_state": ["The learned potential PET-MAD, first guess at the structure, which DFT may not use (8 atoms): 12 s on 4 vCPUs (AMD EPYC).", "r²SCAN+rVV10 single point, 3 runs (8 atoms): from 9 s (30 k-points) to 20 s (180 k-points) on 4 vCPUs (AMD EPYC), summing to 42 s.", "r²SCAN+rVV10 relaxation (8 atoms, 48 k-points, 6 steps): 6 s on 16 vCPUs (AMD EPYC).", "r²SCAN+rVV10 single point with band energies (8 atoms, 48 k-points, bands at 93 k-points): 9 s on 16 vCPUs (AMD EPYC).", "r²SCAN+rVV10 single point with band energies (8 atoms, 48 k-points, bands at 5 k-points): 11 s on 4 vCPUs (AMD EPYC).", "r²SCAN+rVV10+SOC single point with band energies, 2 runs (8 atoms, 30 k-points): 10 s (bands at 10 k-points) and 17 s (with a search for the band edges over many further k-points) on 16 vCPUs (AMD EPYC).", "Together these used 16 vCPU-minutes."]}}